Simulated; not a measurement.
{"formula": "CaSn3Se4", "space_group": "Cmmm", "property": "Bader charges", "method": {"name": "r²SCAN+rVV10, with Bader's analysis of the density", "program": "our DFT code", "known_error": "In our tests on over 100 crystals, our DFT code's and VASP's mean charges of an element differed by 0.01 e in the median, and by about 0.3 e at most, in perchlorates, where our DFT code's match a calculation with all the electrons."}, "notes": ["Sites are numbered by element in the order of the structure's list, and are given only where an element's atoms differ by 0.05 e or more.", "A Bader charge is not an oxidation state: in a salt it's usually smaller, and in an alloy it also counts how the atoms share the space.", "Our own script averages the atoms' charges, and gives any maximum of the density on a bond between two like atoms of a non-metal or metalloid to those atoms.", "Electrons between the atoms, as in an electride, count as an atom's unless the density has a maximum there.", "The values leave out spin–orbit coupling.", "The remaining notes are on the crystal's structure and ground state.", "The ground state's two gaps alone don't show whether spin–orbit coupling has inverted the bands."], "caution": "The crystal's structure or ground state is in some doubt; see the notes after the results.", "values": {"mean_charges_e": {"Ca": 1.48, "Sn": 0.93, "Se": -1.07}, "charges_of_unlike_sites_e": {"Sn1": 0.99, "Sn2": 0.91, "Se1": -1.12, "Se2": -1.02}, "mean_basin_volumes_Å3": {"Ca": 14.1, "Sn": 23.6, "Se": 32.5}}, "structure": {"cell": {"a": 8.484, "b": 11.98, "c": 4.227}, "sites": [["Ca", "2a", 0, 0, 0], ["Sn", "2b", 0.5, 0, 0], ["Sn", "4f", 0.25, 0.25, 0.5], ["Se", "4h", 0.2448, 0, 0.5], ["Se", "4i", 0, 0.2474, 0]], "relaxed_in": "r²SCAN+rVV10", "starting_structure": "a calculated one from the Alexandria database"}, "ground_state": {"method": "r²SCAN+rVV10", "program": "our DFT code", "energy_above_hull_meV_per_atom": 58, "magnetic_order": "none"}, "notes_on_the_results": {"notes": ["The remaining notes are on the crystal's structure and ground state.", "The ground state's bands, in r²SCAN+rVV10, touch or overlap only slightly, and that functional can close a real gap."]}, "run_times": {"this_property": ["Our DFT code, r²SCAN+rVV10 single point with Bader charges (8 atoms, 225 k-points): 27 s on 4 vCPUs (AMD EPYC)."]}}